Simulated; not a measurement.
{"formula": "TlFe2Se2", "space_group": "Cmcm", "property": "Bader charges", "method": {"name": "r²SCAN, with Bader's analysis of the density", "program": "our DFT code", "known_error": "In our tests on over 100 crystals, our DFT code's and VASP's mean charges of an element differed by 0.01 e in the median, and by about 0.3 e at most, in perchlorates, where our DFT code's match a calculation with all the electrons."}, "notes": ["A Bader charge is not an oxidation state: in a salt it's usually smaller, and in an alloy it also counts how the atoms share the space.", "Our own script averages the atoms' charges, and gives any maximum of the density on a bond between two like atoms of a non-metal or metalloid to those atoms.", "The values leave out spin–orbit coupling.", "The remaining notes are on the crystal's structure and ground state.", "The ground state's band edges weren't searched for again with spin–orbit coupling, so its gap with that may be too wide. The ground state's two gaps alone don't show whether spin–orbit coupling has inverted the bands.", "In square sheets of Fe in tetrahedra, r²SCAN gives moments that are too large, and often a gap. Real crystals with such sheets are mostly metals, with smaller moments or, as in FeSe and LiFeAs, no magnetic order.", "r²SCAN can choose the wrong magnetic order, or give one to a crystal that really has none.", "r²SCAN puts the magnetic metals Cr, Fe and Co too low in energy beside many of their compounds, so this crystal's energy above the hull may be too high."], "caution": "The crystal's structure or ground state is in some doubt; see the notes after the results.", "values": {"mean_charges_e": {"Tl": 0.59, "Fe": 0.65, "Se": -0.94}, "mean_basin_volumes_Å3": {"Tl": 28.7, "Fe": 13.0, "Se": 27.2}}, "structure": {"cell": {"a": 5.534, "b": 14.499, "c": 5.436}, "sites": [["Tl", "4c", 0, 0.2464, 0.25], ["Fe", "8e", 0.2264, 0, 0], ["Se", "4c", 0, 0.5989, 0.25], ["Se", "4c", 0, 0.8839, 0.25]], "relaxed_in": "r²SCAN", "starting_structure": "a calculated one from the Materials Project"}, "ground_state": {"method": "r²SCAN", "program": "our DFT code", "energy_above_hull_meV_per_atom": 26, "magnetic_order": "antiferromagnetic", "kind_of_order_is_decided_in_this_method": false}, "notes_on_the_results": {"notes": ["The remaining notes are on the crystal's structure and ground state.", "The crystal's relaxation began in space group I4/mmm with 5 atoms in the primitive cell, and didn't keep that symmetry.", "The magnetic order is undecided, since the states that were compared may fill their orbitals differently."]}, "run_times": {"this_property": ["Our DFT code, r²SCAN single point with Bader charges (20 atoms, 96 k-points, spin-polarised): 2.0 min on 16 vCPUs (Intel Xeon)."]}}